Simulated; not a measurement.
{"formula": "LiPd", "space_group": "Pm-3m", "property": "Bader charges", "method": {"name": "r²SCAN, with Bader's analysis of the density", "program": "our DFT code", "known_error": "In our tests on over 100 crystals, our DFT code's and VASP's mean charges of an element differed by 0.01 e in the median, and by about 0.3 e at most, in perchlorates, where our DFT code's match a calculation with all the electrons."}, "notes": ["A Bader charge is not an oxidation state: in a salt it's usually smaller, and in an alloy it also counts how the atoms share the space.", "Our own script averages the atoms' charges, and gives any maximum of the density on a bond between two like atoms of a non-metal or metalloid to those atoms.", "Electrons between the atoms, as in an electride, count as an atom's unless the density has a maximum there.", "The remaining notes are on the crystal's structure and ground state.", "A real form can lie above another if it is made at high pressure or temperature. DFT can also misrank two forms, as r²SCAN puts rutile above anatase, and hcp Co above bcc."], "structure": {"cell": {"a": 2.96}, "sites": [["Li", "1a", 0, 0, 0], ["Pd", "1b", 0.5, 0.5, 0.5]], "relaxed_in": "r²SCAN", "starting_structure": "a measured one from the Crystallography Open Database"}, "values": {"mean_charges_e": {"Li": 0.84, "Pd": -0.84}, "mean_basin_volumes_Å3": {"Li": 3.0, "Pd": 22.9}}, "ground_state": {"method": "r²SCAN", "program": "our DFT code", "energy_above_hull_meV_per_atom": 23, "magnetic_order": "none"}, "notes_on_the_results": {"notes": ["The remaining notes are on the crystal's structure and ground state.", "The crystal lies 23 meV per atom above another structure of this formula, a measured one (COD 1540314) in space group P-6m2."]}, "run_times": {"this_property": ["Our DFT code, r²SCAN single point with Bader charges (2 atoms, 8,788 k-points): 5 s on 4 vCPUs (AMD EPYC)."]}}